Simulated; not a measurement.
{"film": "amorphous In–Ga oxide (In:Ga = 1:5)", "defect": "one added H", "method": "Plane-wave PAW DFT in VASP 6.6.1, with the potentials In_d, Ga_d_GW, Zn, O and H, at 450 eV, in a periodic amorphous cell of about 72 metal atoms, made self-consistent at the one k-point (¼, ¼, ¼). Each run begins with a rough one in PBEsol, which in a charged cell gives a BRMIX warning, as it starts from neutral atoms. Every run is a single point at a structure that r²SCAN relaxed in our DFT code, in a cell that a learned potential had quenched. A defect's structure is a minimum from a search about one site. It needn't be the lowest there, nor its charge the stable one. The cell has one defect for about 100 O, and a uniform background cancels any charge. Its O are matched to the perfect film's by the least movement, which also names any vacant site, and a distance from the defect is from the nearest of that site and its H. r²SCAN and LAK are meta-GGAs, and HSE06 is a screened hybrid. A quadrupole coupling, as NMR sees it, is C_Q = eQV_zz/h, where V_zz is the largest principal value in size of the electric field gradient at the nucleus, with the atoms at rest and no spin. η is that tensor's asymmetry, from 0 to 1, and near 1 the sign of C_Q means little. Q is 2.85783 for ²H, −25.58 for ¹⁷O, 772 for ¹¹⁵In, 107 for ⁷¹Ga and 122 for ⁶⁷Zn, in mb (Pyykkö, Mol. Phys. 116, 1328, 2018), the last good to 8%. The cores are frozen, so their polarisation is left out. The atoms described are any H, any hydroxyl's O, the nearest metal to any H on metal and, where electrons are trapped, the nearby metal or pair of metals whose spheres gain most s electrons in r²SCAN. Beside an H, those must also match the metals that hold the electrons in our DFT code. If that leaves no O or no metal, the most changed one is added, which is that within 4 Å whose 1s level the defect moves most, up or down. In, Ga and Zn count as bonded to O within 2.65, 2.35 and 2.5 Å, and to H within 2.45, 2.2 and 2.25, and H to O within 1.3.", "film's_making": "The film is modelled by 8 cubic, periodic and stoichiometric cells of 180 atoms, with no surface and no hydrogen of their own. A learned potential cooled each from a melt, at 10 K/ps from 1,900 to 700 K, at no pressure. r²SCAN relaxed the cells to zero pressure, though a cube keeps a shear stress of about 1 GPa, and aged them: it put a vacancy (neutral, and +2) or a proton at each O, or a hydride beside each metal atom, relaxed, undid that and relaxed again, and kept any form that was over 0.04 eV lower with no O–O or metal–metal bond. A wider search can still find lower ones. A sputtered or ALD film isn't made so, and its structure may differ.", "known_errors": "Against PySCF's r²SCAN with all electrons in 11 small molecules, the gradients at In, Ga and Zn were on average 10 to 12% too small with the usual potentials, and 2 to 4% with semicore ones, which free the next s and p shells. With either they were about 4% too small at O, and 3% too large at H. In four cells of amorphous InGaZnO₄, semicore potentials raised In's by 10%, Ga's by 9% and Zn's by 4%. No value here is corrected for that. In five defects' cells with the usual potentials, a cutoff of 600 eV or four k-points moved an element's in r²SCAN by under 1% on average. No larger cell was tried, and no second code has repeated a film.", "lab_check": "Against seven measured couplings of Zn, Ga and O in crystalline oxides and hydroxides, r²SCAN's median miss was 20%, which misses our bar of 15%, LAK's 20% and HSE06's 18%. r²SCAN's were 20 to 26% too small at three Ga, 43% at the one Zn, and up to 17% too large at three O. With semicore potentials, which we tried afterwards, its median miss was 18%. We found none at In or H, or in a film.", "series": "Quadrupole couplings: added H atoms in amorphous In–Ga oxide (In:Ga = 1:5)", "cell": {"name": "cell 3, site 95", "atoms_with_no_defect": "In12 Ga60 O108", "side_Å": 13.06, "film's_density_g/cm³": 5.5}, "charge": "−1", "hydrogen_is": "H on metal", "atoms_within_4_Å_of_the_defect_or_described_below,_by_their_numbers_in_this_cell,_xyz_in_Å": "H 180: 0.00 0.00 0.00; Ga 55: -1.46 -0.19 -0.46; O 105: 2.08 -1.48 0.17; O 116: -2.31 -0.27 1.23; O 79: -0.19 2.11 -1.59; O 95: 1.06 -0.47 -2.39; O 86: -1.52 -1.44 -1.90; O 84: -1.17 2.23 1.48; Ga 30: 2.59 -0.64 -1.37; Ga 68: 0.84 -2.91 0.17; O 127: -0.91 -2.81 0.77; O 128: -2.63 0.86 -1.56; Ga 39: 0.23 1.04 -3.07; Ga 29: -1.72 -1.84 2.07; O 162: 1.89 2.75 0.40; In 3: 0.76 2.69 2.10; O 179: 0.95 0.89 3.24; Ga 22: 0.11 -2.11 -2.80; Ga 59: -2.53 1.24 2.34; O 100: 0.30 -3.44 -1.50; Ga 12: -2.01 2.55 -1.95; Ga 20: 0.85 3.60 -1.05", "about_this_form": ["This form came from a search for H on metal, which usually isn't the lowest at this charge: in r²SCAN a hydroxyl beside a metal–metal bond is often lower."], "nuclei": [{"nucleus": "²H of atom 180", "is": "an H on metal", "neighbours_(and_how_many_O_each_metal_has)": "Ga at 1.54 Å (3 O); nearest O at 2.56 and 2.64 Å", "C_Q_MHz": {"r²SCAN": 0.08, "LAK": 0.083, "HSE06": 0.081}, "η": {"r²SCAN": 0.02, "LAK": 0.02, "HSE06": 0.02}}, {"nucleus": "¹⁷O of atom 116", "is": "the most changed O within 4 Å", "neighbours_(and_how_many_O_each_metal_has)": "Ga at 1.87 Å (4 O), Ga at 1.88 Å (5 O), Ga at 1.90 Å (3 O)", "from_the_defect_Å": 2.64, "in_the_perfect_film": "Ga at 1.81 Å (4 O), Ga at 1.90 Å (4 O), Ga at 1.94 Å (5 O)", "moved_from_there_Å": 0.24, "in_the_perfect_film_in_r²SCAN": {"C_Q_MHz": 6.38, "η": 0.45}, "C_Q_MHz": {"r²SCAN": 5.62, "LAK": 5.33, "HSE06": 5.78}, "η": {"r²SCAN": 0.3, "LAK": 0.3, "HSE06": 0.3}}, {"nucleus": "⁷¹Ga of atom 55", "is": "the nearest metal to an H on metal", "neighbours": "O at 1.90, 1.91 and 1.93 Å; H at 1.54 Å; nearest metal Ga at 2.86 Å", "from_the_defect_Å": 1.54, "in_the_perfect_film": "O at 1.81, 1.85, 1.87 and 1.93 Å; nearest metal Ga at 2.73 Å", "moved_from_there_Å": 1.06, "in_the_perfect_film_in_r²SCAN": {"C_Q_MHz": -23.7, "η": 0.4}, "C_Q_MHz": {"r²SCAN": 35.1, "LAK": 35.1, "HSE06": 35.6}, "η": {"r²SCAN": 0.84, "LAK": 0.84, "HSE06": 0.86}}], "other_atoms_within_4_Å": {"columns": "the atom (and its neighbours), its distance from the defect in Å, C_Q in MHz in the perfect film in r²SCAN, the same here in r²SCAN, LAK and HSE06, and η here in r²SCAN", "rows": ["O 105 (Ga3) 2.56 4.99 5.45 5.10 5.64 0.56", "O 79 (Ga3) 2.65 5.37 5.61 5.38 5.70 0.52", "O 95 (Ga3) 2.66 7.16 7.20 6.87 7.33 0.24", "O 86 (Ga3) 2.83 5.09 3.39 3.20 3.52 0.56", "O 84 (InGa2) 2.92 4.71 4.55 4.23 4.76 0.29", "Ga 30 (4 O) 3.00 -15.4 14.6 14.6 15.2 0.91", "Ga 68 (4 O) 3.03 -23.7 -22.9 -22.8 -23.8 0.79", "O 127 (InGa2) 3.05 5.66 5.80 5.46 5.97 0.45", "O 128 (Ga3) 3.18 4.96 4.86 4.57 4.97 0.05", "Ga 39 (4 O) 3.25 10.8 13.0 13.0 13.3 0.83", "Ga 29 (4 O) 3.26 -17.1 -12.4 -12.5 -12.9 0.82", "O 162 (InGa2) 3.36 5.16 5.19 4.73 5.46 0.71", "In 3 (5 O) 3.49 -206 216 213 227 0.94", "O 179 (InGa2) 3.50 5.86 5.99 5.62 6.20 0.31", "Ga 22 (5 O) 3.50 12.1 -9.0 -9.0 -9.2 0.58", "Ga 59 (5 O) 3.66 -17.1 16.2 16.2 16.5 0.21", "O 100 (InGa2) 3.77 5.34 5.23 4.99 5.35 0.28", "Ga 12 (4 O) 3.79 17.6 23.0 23.2 23.7 0.42", "Ga 20 (5 O) 3.85 15.0 -16.3 -16.3 -16.9 0.75"]}, "run_times": ["r²SCAN ground state, with core levels and field gradients, in VASP, 2 runs (180 to 181 atoms): 642 to 783 s each on 16 vCPUs (AMD EPYC, Intel Xeon).", "LAK ground state, with core levels and field gradients, in VASP (181 atoms): 1,109 s on 16 vCPUs (AMD EPYC).", "HSE06 ground state, with core levels and field gradients, in VASP (181 atoms): 4,741 s on 16 vCPUs (AMD EPYC)."]}